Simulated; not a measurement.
{"formula": "Cs4Rb3KH8", "space_group": "R-3m", "property": "effective masses", "method": {"name": "r²SCAN+rVV10 without spin–orbit coupling or phonons, as the bare bands' conductivity masses, averaged over each edge's carriers at 300 K", "program": "The DFT code and BoltzTraP2 26.3.1", "known_error": "In our tests against HSE06 with spin–orbit coupling, r²SCAN's mean masses were 8% off for the electrons of 12 semiconductors and 13% off for the holes of nine, which were mostly too light."}, "notes": ["A carrier's mass is the harmonic mean over directions.", "The distance to the next band is the least at one k-point, among the states within 0.1 eV of the edge.", "The calculated cell is nearly 4 copies of a smaller one. That folds the bands, so the next band can be the same one, brought from another wavevector.", "The remaining notes are on the crystal's structure and ground state.", "The gap in r²SCAN+rVV10 is typically 20 to 30% too narrow, by our tests."], "values": {"electron_mass_mₑ": 0.51, "electron_masses_by_direction_mₑ": {"in the ab plane": 0.48, "along c": 0.61}, "electron_density_of_states_mass_mₑ": 0.55, "effective_density_of_conduction_states_at_300_K_per_cm3": 1e+19, "distance_to_the_next_conduction_band_eV": 0.06, "hole_mass_mₑ": 0.98, "hole_masses_by_direction_mₑ": {"in the ab plane": 1.1, "along c": 0.87}, "hole_density_of_states_mass_mₑ": 0.97, "effective_density_of_valence_states_at_300_K_per_cm3": 2.4e+19, "distance_to_the_next_valence_band_eV": 0.05}, "structure": {"cell": {"a": 8.551, "c": 21.273}, "sites": [["Cs", "3a", 0, 0, 0], ["Cs", "9e", 0.5, 0, 0], ["Rb", "9d", 0.5, 0, 0.5], ["K", "3b", 0, 0, 0.5], ["H", "6c", 0, 0, 0.2446], ["H", "18h", 0.1638, 0.8362, 0.5767]], "relaxed_in": "r²SCAN+rVV10", "starting_structure": "a calculated one from the Alexandria database"}, "ground_state": {"method": "r²SCAN+rVV10", "program": "dft", "energy_above_hull_meV_per_atom": 12, "magnetic_order": "none"}, "run_times": {"this_property": ["r²SCAN+rVV10 single point with band energies, 5 runs (16 atoms, 3×3×3 k-mesh): from 4 s (bands at 96 k-points) to 25 s (bands at 320 k-points) on 16 vCPUs, summing to 66 s.", "BoltzTraP2, band interpolation and Boltzmann transport (16 atoms, 8 bands, 191 irreducible k-points): 3 s on 4 vCPUs (Intel Xeon).", "Together these used 18 vCPU-minutes."]}}